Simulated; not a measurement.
{"formula": "YCoSi3", "space_group": "Cmmm", "property": "electric field gradients and quadrupole couplings", "method": {"name": "r²SCAN", "program": "dft", "known_error": "In our tests on 74 crystals, 83 quadrupole couplings of various elements lay typically 10% from the measured ones, and within 25% four times in five, though small ones can be far off."}, "notes": ["The gradients are for atoms at rest. Vzz is the tensor's principal value of largest size. A coupling is the size of eQVzz/h, for the isotope's tabulated quadrupole moment Q (Stone, IAEA, INDC(NDS)-0833, 2021). A site's number counts its element's sites in the structure's order.", "The remaining notes are on the crystal's structure and ground state.", "r²SCAN puts the magnetic metals Cr, Fe and Co too low in energy beside many of their compounds, so one that has been made can seem unstable, most of all where that element is among its competing phases."], "caution": "Some of these results are doubtful; see the notes after them.", "values": {"sites": {"Y": {"Vzz_1e21_V_per_m2": 3.27, "asymmetry": 0.35}, "Co": {"Vzz_1e21_V_per_m2": -4.11, "asymmetry": 0.19, "Vzz_axis": "along b (towards a neighbouring Si)", "isotope": "59Co", "quadrupole_coupling_size_MHz": 41.8, "highest_NQR_line_MHz": 8.92}, "Si1": {"Vzz_1e21_V_per_m2": 6.29, "asymmetry": 0.28}, "Si2": {"Vzz_1e21_V_per_m2": 6.68, "asymmetry": 0.18}, "Si3": {"Vzz_1e21_V_per_m2": 2.6, "asymmetry": 0.62}}}, "structure": {"cell": {"a": 3.921, "b": 20.921, "c": 3.962}, "sites": [["Y", "4i", 0, 0.1689, 0], ["Co", "4j", 0, 0.3915, 0.5], ["Si", "4i", 0, 0.4436, 0], ["Si", "4j", 0, 0.0565, 0.5], ["Si", "4j", 0, 0.2846, 0.5]], "relaxed_in": "r²SCAN", "starting_structure": "a calculated one from the Open Quantum Materials Database"}, "ground_state": {"method": "r²SCAN", "program": "dft", "energy_above_hull_meV_per_atom": 9, "magnetic_order": "none"}, "notes_on_the_results": {"notes": ["By Löwdin's projections, Co's d orbitals hold 8.08 electrons, and dxy + dx²−y² − (dxz + dyz)/2 − dz² is −0.14, with z along the axis of Vzz. These counts move charge from anions to cations, so they compare only between sites with like neighbours, and to about 0.03 electron. A positive imbalance makes Vzz more positive, but uneven p orbitals, which aren't counted, often outweigh it.", "At Y, Si1, Si2 and Si3, a coarser mesh of k-points may change the gradient by up to a quarter, or by 0.04 × 10²¹ V/m² where it is small."]}, "run_times": {"this_property": ["r²SCAN single point with electric field gradients, 2 runs (10 atoms): 12 s (1,404 k-points) and 17 s (2,520 k-points) on 16 vCPUs (AMD EPYC).", "r²SCAN single point (10 atoms, 560 k-points): 26 s on 4 vCPUs (AMD EPYC).", "Together these used 9.5 vCPU-minutes."]}}